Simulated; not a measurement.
{"formula": "ZnSe2O5", "space_group": "Pbcn", "property": "point defect", "of": {"defect": "Zn vacancy"}, "method": {"name": "HSE06 supercell at one k-point, with the atoms held where r²SCAN left them after a search in PBEsol, and corrected for its size", "program": "VASP 6.6.1, with our DFT code for the band gap and the permittivities, and pydefect 0.10.1 for the correction"}, "notes": ["Charges from +2 to −2 were calculated, in a supercell of 128 atoms whose images lie 12.5 Å apart. There, at one mean-value k-point, away from Γ, VASP relaxed 36 defect structures with PBEsol, and then, with r²SCAN, the best at each charge that the defect held. A relaxation stops, often at its first step in the second functional, once it is predicted to gain under 4 meV more in the first or 8 meV in the second, and that gain is counted. One that runs out of steps may have up to 50 meV left. The size correction (after Kumagai and Oba) uses a static permittivity of 9.5 to 15.0 by axis.", "At a charge of 0 or above, the vacancy's holes can bond the anions around it in many ways. So further starting structures brought those anions together, or moved one towards the empty site. The most promising new structures, if any, were also relaxed in r²SCAN, and count where it finds them clearly lower. A still lower one isn't ruled out.", "Each charge's spin was chosen at a k-point that splits degenerate levels, and in PBEsol unless another came close there, so a higher one may be the true one. Only the nearest neighbours are listed, so longer bonds may be left out.", "The remaining notes are on the crystal's structure and ground state.", "The gap in r²SCAN is typically 20 to 30% too narrow, by our tests."], "caution": "Some of these results are doubtful; see the notes after them.", "structure": {"cell": {"a": 6.801, "b": 10.436, "c": 6.055}, "sites": [["Zn", "4c", 0, 0.0597, 0.25], ["Se", "8d", 0.1319, 0.3453, 0.0296], ["O", "4c", 0, 0.4309, 0.25], ["O", "8d", 0.1579, 0.0668, 0.5448], ["O", "8d", 0.1951, 0.2097, 0.1569]], "relaxed_in": "r²SCAN", "starting_structure": "a calculated one from the Materials Project"}, "values": {"host_band_gap_eV": 4.41, "stable_charges": null, "transition_levels": [{"charges": "+2/-2", "above_valence_band_eV": null, "below_conduction_band_eV": null}]}, "ground_state": {"method": "r²SCAN", "program": "our DFT code", "energy_above_hull_meV_per_atom": 0, "magnetic_order": "none"}, "notes_on_the_results": {"notes": ["VASP then ran HSE06 on four of the defect's structures and on the perfect cell, with the atoms held. Those are the states that were stable in r²SCAN or might become so, and the hybrid hasn't tested any other charge. The valence-band top is the perfect cell's highest level, moved by r²SCAN's step from its k-point to the true top, and the gap of 4.4 eV is HSE06's by our DFT code.", "As the Fermi level rises through the gap, the defect's charge seems to go from +2 to −2. (+2/−2) isn't settled: at a charge of −1, the search for a trapped hole found only one that has at most a quarter of its orbital on any one atom, and whose depth this method can't give. Such a carrier can still be a small polaron that one atom shares with its neighbours. By r²SCAN or r²SCAN+rVV10, with the self-interaction taken out, most that we examined had over two thirds of their orbital on seven atoms. Whatever that state's energy, the charges 0 and −2 cross 0.77 eV above the valence-band top and 3.64 eV below the conduction-band bottom. The charge of +2 may not be stable at all, since the state at a charge of −1 may lie lower.", "Counting from the valence-band top, the study from r²SCAN's energies, in the same gap, has (+2/0) at 0.70 eV; (0/−2) unsettled at 0.71 eV. Not all of that study's levels are settled.", "At a charge of −2, its 6 nearest O (at first 2.08 to 2.13 Å away) move about 0.2 Å outwards. At a charge of +2, with two unpaired electrons and 96% of the atoms' spin on two O, one O atom nearby moves 1.6 Å, and then has 1 O at 1.23 Å.", "At a charge of +2, HSE06 leaves a force of 1.9 eV/Å, net of any in the perfect cell, on an atom, so that state might gain up to some tenths of an eV by relaxing.", "HSE06 often makes so wide a gap too narrow, by a few tenths of an eV or, in the widest, by over 2 eV, so levels may lie further from one edge or both than is given, and one just inside the true gap may be missed."], "on_the_method": {"known_error": "This sort of defect wasn't checked systematically, but donors' levels deeper than 0.1 eV were 0.3 eV from measured ones on average, and anion vacancies' 0.5 eV."}}, "run_times": {"this_property": ["Our DFT code, r²SCAN single point (32 atoms, 24 k-points): 18 s on 4 vCPUs (AMD EPYC).", "Our DFT code, HSE06 single point with band energies (32 atoms, 18 k-points, bands at 1 k-point): 2.3 min on 16 vCPUs (AMD EPYC).", "Our DFT code, r²SCAN single point with band energies (32 atoms, 75 k-points, bands at 4 k-points): 12 s on 16 vCPUs (AMD EPYC).", "Our DFT code, r²SCAN DFPT Γ-point phonons, permittivity and Born charges with their ground state (32 atoms, 24 k-points, further k-points of its own for the field's response): 1.7 min on 16 vCPUs (AMD EPYC).", "pydefect, finite-size charge corrections, 39 runs: 2 to 6 s each on 4 vCPUs, summing to 1.8 min.", "Its runs, timed or not, include those on the perfect crystal, and the semilocal search for the defect's structures."]}}